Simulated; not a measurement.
{"material": "Pd(111) on Li₃PO₄(010) (lithiophosphate structure)", "family": "metal films on oxides and halides", "design": {"metal": "Pd(111)", "substrate": "Li3PO4(010)"}, "interface": "Pd(111) on Li₃PO₄(010) (lithiophosphate structure)", "metal_structure": "fcc", "model": "A clean film on a clean face, at 0 K. It is strained to a common cell with at least six of its atoms to a layer, and never to a smaller one or a multiple of that, even where the two lattices match, so it usually meets the face at many different sites. The work of adhesion is the work to part them, or twice the metal's surface energy if that is less. The contact angle follows from it by the Young–Dupré equation.", "method": "r²SCAN+rVV10 with PAW at 450 eV, in the DFT code. The learned potential PET-MAD searched for the face's reconstruction and the film's placing, and DFT relaxed the lowest that it found, with the ceramic's lower half held and the film's outer layers rigid. There is no dipole correction. Each material's crystal and surface energy, and an insulator's band edges, were calculated once beforehand, and aren't among this design's timed runs.", "check_against_measurements": {"summary": "The work of adhesion was compared with published wetting, mostly read at second hand (Harding 1970, Ogino 1973, Li 1992, Gladkikh 2015, and others). Nearly all is of liquid drops, whose works were divided by 0.78, the median ratio of the liquids' measured tensions to the calculated surface energies. On 46 pairs, changes were 0.73 J/m² off, against 0.84 for predicting none, but changes of substrate alone were no better than predicting none, and Fe, Co and Ni on silica came out about 1 J/m² too low. So the least change is supported only for a change of metal. A single contact angle, fitted to all pairs, does better, at 0.60. Pairs that reacted in the laboratory were left out, though some are allowed here, such as Ti on MgO. The angle was not scored, and the height and the barrier are unchecked. Three pairs that were found later, on Y₂O₃ and BaTiO₃, were missed by 0.4 to 0.6 J/m², and leave those figures nearly as they are. Only 16 of the listed crystals were compared, so the rest are unchecked, as are films of Sb, Bi and compounds.", "properties": {"work of adhesion": {"bar": "missed, with an error in a change of 0.73 J/m² where at most 0.45 was allowed, and 73% of signs right where 80% were needed", "least_change_taken_as_resolved": "0.8 J/m²"}}, "failed": {"a work of adhesion's change between two substrates": "an error in a change of 0.68 J/m², against a bar of 0.45 and 0.60 for predicting no change"}}, "work_of_adhesion_J_per_m2": 0.75, "work_to_part_J_per_m2": 0.75, "work_to_part_before_sides_relax_J_per_m2": 0.82, "work_to_part_by_PET_MAD_J_per_m2": 0.47, "given_back_as_sides_relax_J_per_m2": {"film": 0.02, "ceramic": 0.04}, "contact_angle_degrees": 127, "metal_surface_energy_J_per_m2": 1.89, "ceramic_surface_energy_mean_of_both_faces_J_per_m2": 0.69, "first_layer_above_highest_ceramic_atom_angstrom": 2.43, "first_layer_to_nearest_ceramic_atom": {"Pd–Li": {"least_angstrom": 2.65, "mean_angstrom": 2.95, "film_atoms": 14, "film_atoms_near_the_least": 7, "near_means_within_angstrom": 0.35}, "Pd–O": {"least_angstrom": 2.39, "mean_angstrom": 3.04, "film_atoms": 14, "film_atoms_near_the_least": 4, "near_means_within_angstrom": 0.35}, "Pd–P": {"least_angstrom": 3.28, "mean_angstrom": 3.88, "film_atoms": 14, "film_atoms_near_the_least": 5, "near_means_within_angstrom": 0.35}}, "in_the_top_angstrom_of_a_cell_of_the_bare_face": "3 O, 3 Li and 1 P", "area_angstrom2": 87.5, "film_principal_strains": [0.01, -0.0568], "angle_as_laid_between_film_shortest_in_plane_bond_and_face_shortest_repeat_degrees": 28.3, "k_mesh": [5, 2, 1], "electron_barrier_with_HSE06_edges_eV": 4.86, "ceramic_HSE06_gap_on_its_mesh_eV": 8.09, "barrier_range_over_the_middle_atoms_eV": 0.22, "barrier_definition": "The bulk's HSE06 conduction edge, lined up on the electrostatic potential at the slab's middle atoms, less the slab's r²SCAN+rVV10 Fermi level. The range is the span of those atoms' line-ups. That span is between single sites of a thin, relaxed slab, and isn't the mean's error. In 173 test designs the innermost atoms alone moved the mean by at most about 0.25 eV.", "bulk_HSE06_and_r2SCAN_edges_seconds_on_16_CPUs": 37, "crystals": ["Li₃PO₄ is indexed in Pmn21, with a = 6.056 Å, b = 5.193 Å, c = 4.814 Å, as DFT relaxed it. It started from the Crystallography Open Database's entry 9012500, which PET-MAD relaxed first."], "structure_relaxed_by_PET_MAD": {"cell_angstrom": [[4.814, 0.0, 0.0], [0.0, 18.168, 0.0], [0.0, 0.0, 28.822]], "elements": ["Li", "Li", "Li", "Li", "Li", "Li", "O", "O", "O", "O", "O", "O", "O", "O", "O", "P", "P", "P", "Li", "Li", "Li", "O", "O", "O", "O", "O", "O", "Li", "Li", "Li", "P", "P", "P", "O", "O", "O", "O", "O", "O", "O", "O", "O", "Li", "Li", "Li", "Li", "Li", "Li", "Li", "Li", "Li", "Li", "Li", "Li", "O", "O", "O", "O", "O", "O", "O", "O", "O", "P", "P", "P", "Li", "Li", "Li", "O", "O", "O", "O", "O", "O", "Li", "Li", "Li", "P", "P", "P", "O", "O", "O", "O", "O", "O", "O", "O", "O", "Li", "Li", "Li", "Li", "Li", "Li", "Pd", "Pd", "Pd", "Pd", "Pd", "Pd", "Pd", "Pd", "Pd", "Pd", "Pd", "Pd", "Pd", "Pd", "Pd", "Pd", "Pd", "Pd", "Pd", "Pd", "Pd", "Pd", "Pd", "Pd", "Pd", "Pd", "Pd", "Pd", "Pd", "Pd", "Pd", "Pd", "Pd", "Pd", "Pd", "Pd", "Pd", "Pd", "Pd", "Pd", "Pd", "Pd", "Pd", "Pd", "Pd", "Pd", "Pd", "Pd", "Pd", "Pd", "Pd", "Pd", "Pd", "Pd", "Pd", "Pd"], "positions_angstrom": [[0.079, 1.494, 5.554], [0.079, 7.551, 5.554], [0.079, 13.607, 5.554], [0.078, 4.559, 5.559], [0.078, 10.615, 5.559], [0.078, 16.672, 5.559], [1.936, 1.28, 5.5], [1.936, 7.336, 5.5], [1.936, 13.392, 5.5], [1.937, 4.775, 5.501], [1.937, 10.831, 5.501], [1.937, 16.888, 5.501], [3.994, 0.001, 6.161], [3.994, 6.057, 6.161], [3.994, 12.113, 6.161], [2.44, 18.168, 6.186], [2.44, 6.056, 6.186], [2.44, 12.112, 6.186], [2.407, 3.028, 6.254], [2.407, 9.084, 6.254], [2.407, 15.14, 6.254], [4.375, 3.028, 6.551], [4.375, 9.084, 6.551], [4.375, 15.14, 6.551], [1.975, 18.168, 7.674], [1.975, 6.055, 7.674], [1.975, 12.112, 7.674], [0.003, 18.168, 7.948], [0.003, 6.056, 7.948], [0.003, 12.112, 7.948], [0.051, 3.028, 8.024], [0.051, 9.084, 8.024], [0.051, 15.14, 8.024], [1.588, 3.029, 8.049], [1.588, 9.085, 8.049], [1.588, 15.141, 8.049], [4.346, 1.761, 8.741], [4.346, 7.818, 8.741], [4.346, 13.874, 8.741], [4.346, 4.295, 8.741], [4.346, 10.351, 8.741], [4.346, 16.407, 8.741], [2.415, 1.497, 8.813], [2.415, 7.553, 8.813], [2.415, 13.609, 8.813], [2.415, 4.559, 8.813], [2.415, 10.615, 8.813], [2.415, 16.671, 8.813], [0.013, 1.535, 10.611], [0.014, 7.565, 10.611], [0.015, 13.665, 10.627], [0.014, 4.507, 10.623], [0.013, 10.607, 10.616], [0.012, 16.647, 10.613], [1.945, 1.276, 10.676], [1.951, 7.294, 10.682], [1.952, 13.414, 10.693], [1.95, 4.758, 10.687], [1.955, 10.878, 10.688], [1.947, 16.908, 10.679], [3.999, 0.01, 11.38], [4.003, 6.026, 11.398], [4.004, 12.147, 11.409], [2.46, 0.01, 11.398], [2.462, 6.029, 11.408], [2.464, 12.144, 11.415], [2.41, 3.016, 11.504], [2.423, 9.085, 11.459], [2.412, 15.163, 11.503], [4.371, 3.012, 11.803], [4.393, 9.085, 11.703], [4.374, 15.168, 11.797], [1.956, 0.013, 12.86], [1.959, 6.02, 12.874], [1.96, 12.149, 12.882], [0.021, 0.013, 13.162], [0.012, 6.042, 13.202], [0.012, 12.128, 13.222], [0.044, 2.992, 13.271], [0.045, 9.078, 13.184], [0.045, 15.2, 13.266], [1.586, 2.999, 13.296], [1.592, 9.08, 13.226], [1.588, 15.192, 13.293], [4.335, 1.707, 13.96], [4.334, 7.798, 13.866], [4.331, 13.944, 14.004], [4.328, 4.251, 13.999], [4.332, 10.351, 13.88], [4.336, 16.488, 13.943], [2.43, 1.465, 14.01], [2.448, 7.553, 13.924], [2.434, 13.652, 13.989], [2.432, 4.538, 13.997], [2.444, 10.606, 13.933], [2.435, 16.73, 14.004], [6.691, 13.018, 16.512], [4.278, 11.729, 16.475], [6.72, 15.62, 16.471], [4.306, 14.307, 16.385], [6.733, 18.232, 16.435], [4.334, 16.919, 16.348], [6.727, 20.846, 16.465], [4.339, 19.544, 16.345], [6.697, 23.454, 16.501], [4.316, 22.161, 16.38], [6.674, 26.034, 16.525], [4.281, 24.748, 16.456], [6.674, 28.612, 16.537], [4.268, 27.326, 16.461], [3.418, 13.053, 18.782], [5.814, 11.753, 18.815], [3.429, 15.644, 18.746], [5.817, 14.351, 18.778], [3.443, 18.236, 18.719], [5.833, 16.942, 18.759], [3.43, 20.828, 18.744], [5.834, 19.53, 18.755], [3.423, 23.42, 18.772], [5.821, 22.12, 18.774], [3.41, 26.02, 18.793], [5.816, 24.718, 18.806], [3.409, 28.619, 18.801], [5.805, 27.318, 18.812], [4.955, 13.047, 21.075], [2.548, 11.749, 21.075], [4.955, 15.642, 21.075], [2.548, 14.344, 21.075], [4.955, 18.238, 21.075], [2.548, 16.94, 21.075], [4.955, 20.833, 21.075], [2.548, 19.535, 21.075], [4.955, 23.429, 21.075], [2.548, 22.131, 21.075], [4.955, 26.024, 21.075], [2.548, 24.726, 21.075], [4.955, 28.62, 21.075], [2.548, 27.322, 21.075], [6.559, 13.047, 23.322], [4.152, 11.749, 23.322], [6.559, 15.642, 23.322], [4.152, 14.344, 23.322], [6.559, 18.238, 23.322], [4.152, 16.94, 23.322], [6.559, 20.833, 23.322], [4.152, 19.535, 23.322], [6.559, 23.428, 23.322], [4.152, 22.131, 23.322], [6.559, 26.024, 23.322], [4.152, 24.726, 23.322], [6.559, 28.62, 23.322], [4.152, 27.322, 23.322]]}, "structure_relaxed_by_DFT": {"cell_angstrom": [[4.814, 0.0, 0.0], [0.0, 18.168, 0.0], [0.0, 0.0, 28.822]], "elements": ["Li", "Li", "Li", "Li", "Li", "Li", "O", "O", "O", "O", "O", "O", "O", "O", "O", "P", "P", "P", "Li", "Li", "Li", "O", "O", "O", "O", "O", "O", "Li", "Li", "Li", "P", "P", "P", "O", "O", "O", "O", "O", "O", "O", "O", "O", "Li", "Li", "Li", "Li", "Li", "Li", "Li", "Li", "Li", "Li", "Li", "Li", "O", "O", "O", "O", "O", "O", "O", "O", "O", "P", "P", "P", "Li", "Li", "Li", "O", "O", "O", "O", "O", "O", "Li", "Li", "Li", "P", "P", "P", "O", "O", "O", "O", "O", "O", "O", "O", "O", "Li", "Li", "Li", "Li", "Li", "Li", "Pd", "Pd", "Pd", "Pd", "Pd", "Pd", "Pd", "Pd", "Pd", "Pd", "Pd", "Pd", "Pd", "Pd", "Pd", "Pd", "Pd", "Pd", "Pd", "Pd", "Pd", "Pd", "Pd", "Pd", "Pd", "Pd", "Pd", "Pd", "Pd", "Pd", "Pd", "Pd", "Pd", "Pd", "Pd", "Pd", "Pd", "Pd", "Pd", "Pd", "Pd", "Pd", "Pd", "Pd", "Pd", "Pd", "Pd", "Pd", "Pd", "Pd", "Pd", "Pd", "Pd", "Pd", "Pd", "Pd"], "positions_angstrom": [[0.079, 1.494, 5.554], [0.079, 7.551, 5.554], [0.079, 13.607, 5.554], [0.078, 4.559, 5.559], [0.078, 10.615, 5.559], [0.078, 16.672, 5.559], [1.936, 1.28, 5.5], [1.936, 7.336, 5.5], [1.936, 13.392, 5.5], [1.937, 4.775, 5.501], [1.937, 10.831, 5.501], [1.937, 16.888, 5.501], [3.994, 0.001, 6.161], [3.994, 6.057, 6.161], [3.994, 12.113, 6.161], [2.44, 18.168, 6.186], [2.44, 6.056, 6.186], [2.44, 12.112, 6.186], [2.407, 3.028, 6.254], [2.407, 9.084, 6.254], [2.407, 15.14, 6.254], [4.375, 3.028, 6.551], [4.375, 9.084, 6.551], [4.375, 15.14, 6.551], [1.975, 18.168, 7.674], [1.975, 6.055, 7.674], [1.975, 12.112, 7.674], [0.003, 18.168, 7.948], [0.003, 6.056, 7.948], [0.003, 12.112, 7.948], [0.051, 3.028, 8.024], [0.051, 9.084, 8.024], [0.051, 15.14, 8.024], [1.588, 3.029, 8.049], [1.588, 9.085, 8.049], [1.588, 15.141, 8.049], [4.346, 1.761, 8.741], [4.346, 7.818, 8.741], [4.346, 13.874, 8.741], [4.346, 4.295, 8.741], [4.346, 10.351, 8.741], [4.346, 16.407, 8.741], [2.415, 1.497, 8.813], [2.415, 7.553, 8.813], [2.415, 13.609, 8.813], [2.415, 4.559, 8.813], [2.415, 10.615, 8.813], [2.415, 16.671, 8.813], [0.015, 1.534, 10.607], [0.017, 7.564, 10.608], [0.018, 13.665, 10.622], [0.018, 4.506, 10.618], [0.017, 10.607, 10.61], [0.014, 16.646, 10.606], [1.946, 1.275, 10.684], [1.954, 7.293, 10.688], [1.954, 13.412, 10.698], [1.952, 4.758, 10.694], [1.956, 10.877, 10.692], [1.946, 16.908, 10.684], [4.004, 0.007, 11.378], [4.01, 6.025, 11.396], [4.011, 12.144, 11.406], [2.463, 0.007, 11.402], [2.468, 6.028, 11.412], [2.468, 12.142, 11.418], [2.417, 3.015, 11.5], [2.43, 9.084, 11.45], [2.417, 15.162, 11.497], [4.38, 3.011, 11.795], [4.399, 9.084, 11.701], [4.381, 15.167, 11.788], [1.966, 0.01, 12.868], [1.971, 6.021, 12.881], [1.97, 12.147, 12.886], [0.024, 0.01, 13.157], [0.018, 6.038, 13.198], [0.015, 12.129, 13.213], [0.053, 2.988, 13.262], [0.058, 9.077, 13.18], [0.053, 15.198, 13.256], [1.597, 2.994, 13.284], [1.606, 9.079, 13.212], [1.597, 15.19, 13.279], [4.341, 1.704, 13.948], [4.345, 7.798, 13.864], [4.334, 13.941, 13.988], [4.336, 4.25, 13.987], [4.343, 10.348, 13.877], [4.342, 16.488, 13.934], [2.443, 1.464, 14.006], [2.463, 7.554, 13.93], [2.444, 13.654, 13.982], [2.442, 4.529, 13.99], [2.462, 10.604, 13.927], [2.445, 16.722, 14.0], [6.726, 13.021, 16.503], [4.316, 11.725, 16.465], [6.75, 15.621, 16.478], [4.34, 14.3, 16.365], [6.755, 18.232, 16.436], [4.358, 16.915, 16.341], [6.755, 20.847, 16.472], [4.36, 19.548, 16.34], [6.731, 23.453, 16.49], [4.346, 22.167, 16.359], [6.712, 26.034, 16.52], [4.322, 24.754, 16.443], [6.709, 28.612, 16.524], [4.306, 27.327, 16.428], [3.414, 13.052, 18.751], [5.806, 11.75, 18.783], [3.425, 15.644, 18.722], [5.805, 14.348, 18.747], [3.438, 18.236, 18.691], [5.82, 16.942, 18.733], [3.427, 20.829, 18.719], [5.822, 19.531, 18.73], [3.418, 23.421, 18.74], [5.809, 22.125, 18.741], [3.406, 26.022, 18.764], [5.807, 24.721, 18.776], [3.403, 28.618, 18.77], [5.793, 27.32, 18.776], [4.924, 13.045, 21.036], [2.517, 11.748, 21.036], [4.924, 15.641, 21.036], [2.517, 14.343, 21.036], [4.924, 18.236, 21.036], [2.517, 16.939, 21.036], [4.924, 20.832, 21.036], [2.517, 19.534, 21.036], [4.924, 23.427, 21.036], [2.517, 22.13, 21.036], [4.924, 26.023, 21.036], [2.517, 24.725, 21.036], [4.924, 28.618, 21.036], [2.517, 27.32, 21.036], [6.529, 13.045, 23.283], [4.122, 11.748, 23.283], [6.529, 15.641, 23.283], [4.122, 14.343, 23.283], [6.529, 18.236, 23.283], [4.122, 16.939, 23.283], [6.529, 20.832, 23.283], [4.122, 19.534, 23.283], [6.529, 23.427, 23.283], [4.122, 22.13, 23.283], [6.529, 26.023, 23.283], [4.122, 24.725, 23.283], [6.529, 28.618, 23.283], [4.122, 27.32, 23.283]]}, "run_times": ["search of a film's placings with PET-MAD (152 atoms): 116 s on 16 vCPUs (AMD EPYC).", "r²SCAN+rVV10 relaxation of a slab, 5 runs (56 to 152 atoms): 36 to 383 s each on 16 vCPUs (AMD EPYC).", "r²SCAN+rVV10 levels of a slab (152 atoms): 187 s on 16 vCPUs (AMD EPYC)."]}